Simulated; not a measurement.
{"formula": "Ca4PbS5", "space_group": "C2/m", "property": "effective masses", "method": {"name": "r²SCAN without spin–orbit coupling or phonons, as the bare bands' conductivity masses, averaged over each edge's carriers at 300 K", "program": "The DFT code and BoltzTraP2 26.3.1", "known_error": "In our tests against HSE06 with spin–orbit coupling, r²SCAN's mean masses were 8% off for the electrons of 12 semiconductors and 13% off for the holes of nine, which were mostly too light."}, "notes": ["A carrier's mass is the harmonic mean over directions.", "The distance to the next band is the least at one k-point, among the states within 0.1 eV of the edge.", "Spin–orbit coupling on its heavy atoms can change the masses markedly.", "Coordinates of k are in the reciprocal axes of the conventional cell.", "The remaining notes are on the crystal's structure and ground state.", "The gap in r²SCAN is typically 20 to 30% too narrow, by our tests."], "values": {"electron_mass_mₑ": 0.53, "electron_masses_by_direction_mₑ": {"along b": 0.39, "at 18° from a": 0.49, "at 18° from the normal to the ab plane": 0.92}, "electron_density_of_states_mass_mₑ": 0.78, "effective_density_of_conduction_states_at_300_K_per_cm3": 1.7e+19, "conduction_bottom_at": "zone-boundary point k = (1, 0, 0)", "distance_to_the_next_conduction_band_eV": 0.59, "hole_mass_mₑ": 1.9, "hole_masses_by_direction_mₑ": {"at 15° from c": 1.4, "at 15° from the normal to the bc plane": 1.8, "along b": 3.1}, "hole_density_of_states_mass_mₑ": 1.8, "effective_density_of_valence_states_at_300_K_per_cm3": 5.8e+19, "valence_top_at": "zone-boundary point k = (0, 0, 0.5)", "distance_to_the_next_valence_band_eV": 0.49}, "structure": {"cell": {"a": 13.531, "b": 4.062, "c": 9.999, "beta": 119.58}, "sites": [["Ca", "4i", 0.2022, 0, 0.7969], ["Ca", "4i", 0.4027, 0, 0.6015], ["Pb", "2a", 0, 0, 0], ["S", "2c", 0, 0, 0.5], ["S", "4i", 0.203, 0, 0.3081], ["S", "4i", 0.3939, 0, 0.1054]], "relaxed_in": "r²SCAN", "starting_structure": "a calculated one from the Alexandria database"}, "ground_state": {"method": "r²SCAN", "program": "dft", "energy_above_hull_meV_per_atom": 14, "magnetic_order": "none"}, "run_times": {"this_property": ["r²SCAN single point with band energies, 2 runs (10 atoms, 48 k-points): 8 s (bands at 21 k-points) and 16 s (bands at 69 k-points) on 4 vCPUs.", "r²SCAN single point with band energies, 4 runs (10 atoms, 48 k-points): from 7 s (bands at 292 k-points) to 13 s (bands at 320 k-points) on 16 vCPUs, summing to 34 s.", "BoltzTraP2, band interpolation and Boltzmann transport (10 atoms, 2 bands, 606 irreducible k-points): 22 s on 4 vCPUs (AMD EPYC).", "Together these used 12 vCPU-minutes."]}}